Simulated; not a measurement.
{"formula": "Sm2Ti2O5S2", "space_group": "I4/mmm", "property": "relaxed structure and ground state", "method": {"name": "LDA", "program": "our DFT code", "in_general": "The crystal is relaxed with density functional theory in our DFT code, a plane-wave PAW code, using LDA, the local density approximation, with spin. DFT starts from a learned potential's guess (PET-MAD or PET-OMat) where that lies near the starting structure, and from the starting structure too where the guess goes far. A few collinear magnetic orders are tried wherever a moment survives, and the relaxation keeps the starting symmetry unless such an order lowers it. All this is at 0 K, for perfectly ordered crystals, without zero-point energy, spin–orbit coupling, a Hubbard U or long-range dispersion forces.", "caveats": ["Sm's empty 4f level may really lie below the conduction band, and narrow the gap.", "Holding 4f in the core can leave false steps in formation energy against La and Lu, which keep it in the valence. We haven't measured them in LDA. A frozen 4f shell overstates the lanthanides' contraction. In our r²SCAN tests against measured cells, insulators' volumes were typically 2% too large with Pr or Nd and 1 to 2% too small with Dy to Tm, against 0.5% too large with Y, La or Lu.", "Its PAW files were made for PBE, and in tests two programs' LDA formation energies typically differed by 0.01 eV per atom, and by 0.02 in oxides.", "Our PAW files hold the 4f electrons of Sm in the core, as those of a trivalent ion, so its 4f moments and levels are left out unless a method treats that shell by name."]}, "notes": ["Sm is calculated as trivalent, with its 4f electrons held in the core, so their moment and levels are left out. Its PAW file is pslibrary's, regenerated by Quantum ESPRESSO 7.5's atomic code with an added f projector that was set by agreement with VASP.", "Holding 4f in the core can leave false steps in formation energy against La and Lu, which keep it in the valence. We haven't measured them in LDA. A frozen 4f shell overstates the lanthanides' contraction. In our r²SCAN tests against measured cells, insulators' volumes were typically 2% too large with Pr or Nd and 1 to 2% too small with Dy to Tm, against 0.5% too large with Y, La or Lu. Sm's empty 4f level may really lie below the conduction band, and narrow the gap."], "values": {"volume_Å3_per_atom": 14.62, "density_g_per_cm3": 5.58, "formation_energy_eV_per_atom": -3.18, "band_gap_eV": 0.61, "least_direct_gap_eV": 0.61, "magnetic_order_without_4f_moments": "none"}, "structure": {"cell": {"a": 3.769, "c": 22.643}, "sites": [["Sm", "4e", 0, 0, 0.3337], ["Ti", "4e", 0, 0, 0.0787], ["O", "2a", 0, 0, 0], ["O", "8g", 0, 0.5, 0.0983], ["S", "4e", 0, 0, 0.2049]], "relaxed_in": "LDA", "starting_structure": "a measured one from the Crystallography Open Database", "before_relaxation": {"space_group": "I4/mmm", "cell": {"a": 3.819, "c": 22.964}, "sites": [["Sm", "4e", 0, 0, 0.3338], ["Ti", "4e", 0, 0, 0.0781], ["O", "2a", 0, 0, 0], ["O", "8g", 0, 0.5, 0.0975], ["S", "4e", 0, 0, 0.2037]]}}, "measured": ["Measured at an unlisted temperature: a = 3.819 Å and c = 22.964 Å (C. R. Acad. Sci. Paris, T. 1, Serie II 2, 93, 1999; COD 1009075). The relaxed volume is 4.0% smaller. In the measured cell, the relaxed fractional coordinates put every atom within 0.03 Å of its measured place."], "notes_on_the_results": {"notes": ["Relaxed Sm₂Ti₂O₅S₂: space group I4/mmm, 11 atoms in the primitive cell, 14.62 Å³ per atom, 5.58 g/cm³", "Neighbours: Sm has 4 O at 2.43 Å and 5 S (4 at 2.80 and 1 at 2.92 Å). Ti has 5 O (1 at 1.78 and 4 at 1.94 Å) and 1 S at 2.86 Å [TiO₅S octahedron, uneven bonds, angles 77 to 103°]. O1 has 2 Ti at 1.78 Å (180° apart). O2 has 2 Ti at 1.94 Å (154° apart) and 2 Sm at 2.43 Å. S has 5 Sm (4 at 2.80 and 1 at 2.92 Å) and 1 Ti at 2.86 Å. The shortest Sm–Ti distance is 3.32 Å, Ti–Ti 3.56 Å and Sm–Sm 3.77 Å.", "Formation energy: −3.180 eV per atom, from rhombohedral Sm (space group R-3m), ω-Ti (space group P6/mmm; LDA puts this form 24 meV per atom lower than hcp Ti), O₂ molecules and orthorhombic S₈ (space group Fddd).", "Magnetism: no moments survive from a start with parallel spins. Sm's 4f moment is left out, since its 4f electrons are held in the core.", "Band gap (LDA): 0.61 eV, direct, at Γ. The valence bands are as high at the zone-boundary point k = (0, 0, 1), to within 0.01 eV. Here k is in the reciprocal axes of the conventional cell."]}, "run_times": {"this_calculation": ["Our DFT code, LDA single point, 3 runs (11 atoms): from 10 s (72 k-points, spin-polarised) to 13 s (392 k-points) on 4 vCPUs (Intel Xeon), summing to 33 s.", "Our DFT code, LDA relaxation (11 atoms, 128 k-points, 7 steps): 31 s on 4 vCPUs (Intel Xeon).", "Our DFT code, LDA single point with band energies, 2 runs (11 atoms, 128 k-points): 7 s (bands at 12 k-points) and 18 s (bands at 91 k-points) on 4 vCPUs (Intel Xeon).", "Together these used 5.9 vCPU-minutes."]}}